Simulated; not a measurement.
{"formula": "ScRhGa2", "space_group": "Cmcm", "property": "optical response and colour of a metal", "method": {"name": "r²SCAN", "program": "dft", "known_error": "In our tests on 21 metals, its reflectance near 633 nm missed the measured one by 4 percentage points in the median, but by 19 to 28 in copper, TiN and AuAl₂, and in an earlier test by 38 in VN."}, "notes": ["The spectrum is that of independent particles, without local fields or spin–orbit coupling. The free electrons' damping isn't calculated, but taken as 0.1 eV. The transitions between bands are smeared by 0.1 eV, and their lifetimes, which would smooth peaks and dips, are left out.", "A reflectance is a flat surface's at normal incidence, and the colour is that of its mirror reflection in daylight. They and ε are means over polarisations. The film is free-standing and has that mean ε, and the sunlight is AM1.5G. The sphere is far smaller than the wavelength, and a value for a range is a mean over photon energy.", "The lowest plasmon is taken as the first energy at which ε₁ rises through zero with an ε₂ under 2, or under 5 if that zero is sharp. The strongest peak of energy loss can lie far higher. Over 8 eV ε₁ often grazes zero, so the plasmon can be many eV wide, and another zero could have counted. Its energy hasn't been tested against measurement."], "structure": {"cell": {"a": 4.209, "b": 9.634, "c": 6.514}, "sites": [["Sc", "4c", 0, 0.0809, 0.25], ["Rh", "4c", 0, 0.7978, 0.25], ["Ga", "8f", 0, 0.3676, 0.0511]], "relaxed_in": "r²SCAN", "starting_structure": "a calculated one from the Open Quantum Materials Database"}, "values": {"unscreened_plasma_energy_of_free_electrons_eV": 4.97, "least_unscreened_plasma_energy_over_polarisations_eV": 4.7, "polarisation_of_plasmon_and_onset": "along a", "lowest_plasmon_eV": 15.66, "interband_onset_eV": null, "reflectance_percent": {"450 nm": 47, "550 nm": 46, "633 nm": 56, "650 nm": 57}, "permittivity_at_633_nm": {"ε1": -3.6, "ε2": 14}, "interband_ε2": {"0.5 eV": 49, "0.75 eV": 39, "1 eV": 27, "1.25 eV": 18, "1.5 eV": 19, "2 eV": 13, "3 eV": 12, "5 eV": 9.0}, "plasmonic_quality_−ε1/ε2_at_633_nm": 0.26, "colour_CIELAB": {"L*": 75, "a*": 6, "b*": 2, "C*": 6}, "sunlight_absorbed_by_an_opaque_piece_percent": 41, "daylight_through_a_10_nm_film_percent": 33, "width_of_hyperbolic_range_eV": 0.0, "absorption_of_a_small_sphere_in_water_um2_per_um3": {"400 to 700 nm": 18, "700 to 1350 nm": 6.2}, "mean_interband_ε2_from_800_to_2500_nm": 28}, "ground_state": {"method": "r²SCAN", "program": "dft", "energy_above_hull_meV_per_atom": 24, "magnetic_order": "none"}, "notes_on_the_results": {"notes": ["The free electrons' plasma energy is 4.97 eV (5.4 along a, 4.7 along b and 4.7 along c). The plasmon is given for light polarised along a, where the crystal conducts best. That polarisation's ε₁ first rises through zero at 2.66 eV, but with an ε₂ of 8.3 that is too damped to count as a plasmon. The lowest zero that is sharp, or has little loss, is the plasmon at 15.66 eV.", "For light polarised along a, the ε₂ of the transitions between bands is already over 1 at 0.3 eV, the lowest energy that is looked at, so no onset is given. A clear window, in which it stays under 1 just above the plasmon, is looked for only where the plasmon lies under 5 eV.", "At 633 nm, by axis, ε is −8.9 + 12i along a, 1.9 + 16i along b and −3.9 + 14i along c. Depending on the polarisation, it reflects 64% along a, 48% along b and 54% along c, a contrast of 16 points.", "The absorption of a small sphere of it in water has no strong, clear peak between 0.5 and 5 eV, but rises to 57 μm² per μm³ by 5 eV. The sphere's plasmon needs ε₁ near −3.5 and a small ε₂.", "From 2.68 eV to 4.63 eV, ε₁ is negative for one polarisation and positive for another, and that is the widest of several such stretches. But to count as hyperbolic it has to be larger in size than ε₂ in both, and no such range is 0.05 eV wide. Within that stretch it comes nearest at 3.28 eV, where ε is 4.1 + 9.5i along a, −4.3 + 11i along b and −2.4 + 14i along c.", "The remaining notes are on the crystal's structure and ground state.", "The crystal's relaxation began in space group P2_1/m with 8 atoms in the primitive cell, and ended within 0.03 Å of the higher symmetry of space group Cmcm."]}, "run_times": {"this_property": ["r²SCAN single point with independent-particle optics (8 atoms, 480 k-points, 60 empty bands, k·p interpolation between the k-points): 29 min on 4 vCPUs (AMD EPYC)."]}}